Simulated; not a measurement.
{"formula": "Sr3Ti2O7", "space_group": "I4/mmm", "property": "lattice thermal conductivity", "of": {"temperature_K": 300}, "method": {"name": "the phonons' Boltzmann equation with three-phonon, four-phonon and isotope scattering, and wave-like tunnelling between branches, on forces from r²SCAN", "program": "The DFT code, phono3py 4.13 and FourPhonon 1.3, with our own scripts for the force constants", "known_error": "In our test of r²SCAN near 300 K on 7 crystals with such strongly damped phonons, it was typically a factor of 1.4 from the measured value, and mostly too low."}, "notes": ["The conductivity is a mean over directions, for the perfect lattice as it is at 0 K, whether or not that survives to this temperature.", "The force constants were fitted to the forces in 76 randomly displaced supercells, with Born charges found by perturbation theory with r²SCAN.", "The strongest bonds set the cubic forces' share, which says little of a loosely held atom.", "The carriers' medians are weighted by the heat that each mode carries, and that of the free path needn't be the product of the other two. These medians follow whichever modes still carry the heat, so more scattering can raise them.", "Branches are counted from the lowest at each wavevector.", "The phonons' mesh has 726 wavevectors, and a listed mode's share of the heat is that of all its equivalent wavevectors together. The modes nearest Γ also stand for the longer waves that the mesh misses, so their shares, and those of the lowest frequencies, depend on the mesh.", "Tunnelling between branches is in the conductivity, and is left out of the shares of the heat and of the medians. Tunnelling isn't calculated again for any figure in grains, with one isotope or without four-phonon scattering.", "The grains' walls are taken to scatter every phonon.", "Wavevectors q are in the reciprocal axes of the conventional cell.", "The remaining notes are on the crystal's structure and ground state.", "The gap in r²SCAN is typically 20 to 30% too narrow, by our tests."], "caution": "Some of these results are doubtful; see the notes after them.", "structure": {"cell": {"a": 3.903, "c": 20.343}, "sites": [["Sr", "2a", 0, 0, 0], ["Sr", "4e", 0, 0, 0.1843], ["Ti", "4e", 0, 0, 0.4024], ["O", "2b", 0, 0, 0.5], ["O", "4e", 0, 0, 0.3065], ["O", "8g", 0, 0.5, 0.0961]], "relaxed_in": "r²SCAN", "starting_structure": "a measured one from the Crystallography Open Database"}, "values": {"conductivity_W_per_m_K": 4.8, "conductivity_by_axis_W_per_m_K": {"a": 5.7, "b": 5.7, "c": 2.9}, "isotopically_pure_conductivity_W_per_m_K": 4.8, "conductivity_in_100_nm_grains_W_per_m_K": 4.1, "lattice_thermal_diffusivity_mm2_per_s": 1.8, "isochoric_heat_capacity_MJ_per_m3_K": 2.61, "heat_carriers": {"median_free_path_nm": 3.2, "median_speed_km_per_s": 3.8, "median_lifetime_ps": 1.0, "percent_of_heat_capacity_that_carries_half_the_heat": 5.4}, "frequency_below_which_heat_is_carried_cm-1": {"50%": 153, "90%": 368}, "percent_of_heat_by_frequency_cm-1": {"0 to 50": 22, "50 to 100": 20, "100 to 150": 8, "150 to 200": 10, "200 to 250": 10, "250 to 300": 8, "300 to 350": 10, "350 to 400": 8, "over 400": 5}, "percent_of_heat_by_branch": {"1": 14, "2": 14, "3": 11, "4": 1, "5": 2, "6": 0, "7 to 36": 56}, "modes_that_carry_the_most_heat": [{"branch": 1, "at": "q = (1/11, 0, 0)", "equivalent_wavevectors": 4, "frequency_cm-1": 31, "speed_km_per_s": 4.0, "lifetime_ps": 34, "percent_of_heat": 4.3}, {"branch": 3, "at": "q = (1/11, 0, 1/3)", "equivalent_wavevectors": 8, "frequency_cm-1": 68, "speed_km_per_s": 6.7, "lifetime_ps": 5.7, "percent_of_heat": 3.2}, {"branch": 3, "at": "q = (0, 0, 1/3)", "equivalent_wavevectors": 2, "frequency_cm-1": 40, "speed_km_per_s": 7.3, "lifetime_ps": 23, "percent_of_heat": 2.9}, {"branch": 2, "at": "q = (1/11, 0, 1/3)", "equivalent_wavevectors": 8, "frequency_cm-1": 39, "speed_km_per_s": 3.7, "lifetime_ps": 15, "percent_of_heat": 2.6}, {"branch": 2, "at": "q = (1/11, 0, 0)", "equivalent_wavevectors": 4, "frequency_cm-1": 33, "speed_km_per_s": 3.9, "lifetime_ps": 20, "percent_of_heat": 2.4}, {"branch": 3, "at": "q = (1/11, 0, 0)", "equivalent_wavevectors": 4, "frequency_cm-1": 56, "speed_km_per_s": 6.8, "lifetime_ps": 6.2, "percent_of_heat": 2.3}, {"branch": 1, "at": "q = (0, 0, 1/3)", "equivalent_wavevectors": 2, "frequency_cm-1": 22, "speed_km_per_s": 3.8, "lifetime_ps": 61, "percent_of_heat": 2.1}, {"branch": 2, "at": "q = (0, 0, 1/3)", "equivalent_wavevectors": 2, "frequency_cm-1": 22, "speed_km_per_s": 3.8, "lifetime_ps": 61, "percent_of_heat": 2.1}], "heat_capacity_weighted_anharmonic_linewidth_percent_of_frequency": 4.1, "cubic_forces_at_classical_thermal_displacements_percent_of_harmonic": 13, "four_phonon_percent_of_heat_carrying_phonons_scattering": 14, "tunnelling_percent_of_conductivity": 17}, "ground_state": {"method": "r²SCAN", "program": "dft", "energy_above_hull_meV_per_atom": 0, "magnetic_order": "none"}, "notes_on_the_results": {"notes": ["The conductivity would be 16% higher without four-phonon scattering, and 2% lower in the relaxation-time approximation.", "Our own correction for the longest sound waves, which phono3py's mesh samples poorly, gives 8% of the conductivity.", "At 300 K its phonons are strongly damped. Heat then also shifts their frequencies, which is left out, and can change the value by a third or more.", "A separate calculation of its harmonic spectrum, by frozen waves, found no imaginary mode at its own wavevectors."]}, "run_times": {"this_property": ["Drawing of randomly displaced supercells: 1 s on 4 vCPUs (AMD EPYC).", "r²SCAN single point, 44 runs: from 15 s (36 atoms, 12 k-points) to 48 s (48 atoms, 2×2×2 k-mesh) on 4 vCPUs, summing to 18 min.", "r²SCAN single point, 36 runs: from 11 s (48 atoms, 12 k-points) to 23 s (60 atoms, 8 k-points) on 16 vCPUs, summing to 8.9 min.", "r²SCAN DFPT permittivity and Born charges with their ground state (12 atoms, 100 k-points, 240-point k-mesh for the field's response in a reduced basis): 89 s on 16 vCPUs (AMD EPYC).", "phono3py and FourPhonon, phonon Boltzmann transport with three-phonon scattering and randomly sampled four-phonon processes, after a fit of force constants to given forces (12 atoms, 726 three-phonon q-points): 4.0 min on 16 vCPUs (Intel Xeon).", "Together these used 5.0 vCPU-hours."]}}